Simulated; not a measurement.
{"formula": "AlF3", "space_group": "R-3c", "property": "vacancy", "of": {"defect": "Al vacancy", "charge": 0}, "method": {"name": "r²SCAN supercell, relaxed in a fixed cell", "program": "dft", "known_error": "In 25 pure metals the vacancy's energy was 0.3 eV from the measured one on average and up to 1.1 eV off, and five vacancies other than O's in compounds with a gap were 0.2 to 1.1 eV too low; no alloy or metallic compound was checked, and of magnetic compounds only two oxides, whose O vacancies were 0.3 and 0.9 eV too high."}, "notes": ["It is in a supercell of 96 atoms that repeats every 10.1 Å.", "In the compound the chemical potential of Al is at most its element's, and wherever it is lower, the vacancy costs less by as much.", "Only the neutral defect was calculated, though in a crystal with a gap a charged one may cost less.", "The remaining notes are on the crystal's structure and ground state.", "The gap of a halide in r²SCAN is typically 25 to 35% too narrow, by our tests."], "caution": "Some of these results are doubtful; see the notes after them.", "values": {"formation_energy_with_its_atom_put_in_its_element_eV": 19.56, "the_same_with_no_atom_moved_eV": 19.86, "element_as": "fcc Al (space group Fm-3m)", "change_of_net_moment_muB": 3.0}, "structure": {"cell": {"a": 4.884, "c": 12.482}, "sites": [["Al", "6b", 0, 0, 0], ["F", "18e", 0.4136, 0, 0.25]], "relaxed_in": "r²SCAN", "starting_structure": "a measured one from the Crystallography Open Database"}, "ground_state": {"method": "r²SCAN", "program": "dft", "energy_above_hull_meV_per_atom": 0, "magnetic_order": "none"}, "notes_on_the_results": {"notes": ["Relaxing moves the nearest atoms: 6 F by between 0.13 Å inwards and 0.15 Å outwards. The distances that shorten by 0.4 Å or more, to under 3.6 Å, are 2 F–F from 2.55 to 2.10 Å.", "The crystal's gap in r²SCAN is 9.08 eV, and the vacancy leaves 2.0 electrons in it, about 0.4 eV above the valence band, and 1.0 electrons in it, about 0.9 eV above the valence band, and 1.0 empty states in it, about 0.9 eV above the valence band, and 2.0 empty states in it, about 1.7 eV above the valence band. Further filled levels lie up to about 0.2 eV above the valence band.", "Many real oxides, nitrides and halides trap a hole on one or two anions beside a cation's vacancy, and a functional without exact exchange tends to spread it. So such a vacancy's empty levels may lie much deeper in the gap, and nothing here shows that it is a shallow acceptor.", "A learned potential (PET-OMat) gave DFT its first guess. It also pushed the atoms around this vacancy to look for other minima, and the lowest that it reached in that way led DFT to the same energy as another starting structure. From the undistorted crystal, DFT reached the same energy. Three further starting structures for DFT had a new bond between two of the vacancy's anions. Those gave no clearly lower form."]}, "run_times": {"this_property": ["The learned potential PET-OMat, relaxations of a supercell with a vacancy (95 atoms, 1 defect position): 2.3 min on 16 vCPUs (AMD EPYC).", "r²SCAN relaxation in a fixed cell, 13 runs (8 k-points): from 28 s (96 atoms, 5 steps) to 3.3 min (95 atoms, spin-polarised, 8 steps) on 16 vCPUs (AMD EPYC), summing to 21 min.", "r²SCAN single point, 27 runs (95 atoms, spin-polarised): from 39 s to 2.4 min (both of those: 8 k-points) on 16 vCPUs (AMD EPYC), summing to 36 min.", "r²SCAN single point, 2 runs (8 atoms): 7 s (96 k-points) and 10 s (324 k-points) on 4 vCPUs (AMD EPYC).", "Together these used 16 vCPU-hours.", "Its runs, timed or not, include those on the perfect crystal, but not any shared ones behind its element's energy."]}}